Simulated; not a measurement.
{"formula": "Sc3Au2", "space_group": "P4/mbm", "property": "Mössbauer parameters", "of": {"nucleus": "197Au"}, "method": {"name": "r²SCAN", "program": "dft", "known_error": "Those of linear gold(I) were 11 to 38% too small, and those of square-planar gold(III) up to 1.9 mm/s off, most of all where the measured one is near zero. These runs use the DFT code's usual PAW data, as the ground state did."}, "notes": ["The hyperfine field rests on the calculated magnetic order, leaves out its orbital and dipolar parts, which can be as large, and isn't given as a value. It has hardly been tested at this nucleus, and may be several times off.", "Spin–orbit coupling is left out, which can move the gradients at and beside Au. In our tests it moved some heavy elements' by next to nothing, and Bi's in Bi₂Se₃ by over half.", "The gradients are those of the magnetic state, whose order, uneven filling of the orbitals or slight distortion can give a site a gradient or an asymmetry that the structure's symmetry forbids.", "The line was fitted to shifts from −1.47 to +2.45 mm/s, so one outside that range may be further off."], "caution": "The crystal's structure or ground state is in some doubt; see the notes after the results.", "structure": {"cell": {"a": 7.779, "c": 3.444}, "sites": [["Sc", "2a", 0, 0, 0], ["Sc", "4h", 0.1614, 0.6614, 0.5], ["Au", "4g", 0.3632, 0.8632, 0]], "relaxed_in": "r²SCAN", "starting_structure": "a calculated one from the Alexandria database"}, "values": {"sites": {"Au": {"isomer_shift_mm_per_s": null, "quadrupole_splitting_mm_per_s": 3.26, "Vzz_1e21_V_per_m2": 30.7, "asymmetry": 0.06, "Vzz_axis": "along c", "contact_hyperfine_field_T": null}}}, "ground_state": {"method": "r²SCAN", "program": "dft", "energy_above_hull_meV_per_atom": 57, "magnetic_order": "antiferromagnetic"}, "notes_on_the_results": {"notes": ["The parameters are for atoms at rest. Velocities are for the γ ray of 77.3 keV. The splitting has the sign of eQVzz, for the ground level's tabulated quadrupole moment Q of +547 mb (Stone, IAEA, INDC(NDS)-0833, 2021).", "At Au the isomer shift comes out as +6.67 mm/s.", "At Au the calculation gives a contact hyperfine field of zero.", "By Löwdin's projections in the DFT code, Au's d orbitals hold 9.56 electrons, and dxy + dx²−y² − (dxz + dyz)/2 − dz² is −0.03, with z along the axis of Vzz. These counts move charge from anions to cations, so they compare only between sites with like neighbours, and to about 0.03 electron. A positive imbalance makes Vzz more positive, but uneven p orbitals, which aren't counted, often outweigh it.", "The isomer shift is against a source in Pt, from the density at the nucleus by a straight line that is fitted to the measured shifts of 12 sites. It misses those by nearly a fifth of their range, so the shift isn't given as a value.", "The remaining notes are on the crystal's structure and ground state.", "DFT often gives a metal weak moments that the real one lacks, so this one's may not be real."]}, "run_times": {"this_property": ["r²SCAN single point with electric field gradients (10 atoms, 1,944 k-points, spin-polarised): 2.4 min on 16 vCPUs (Intel Xeon).", "r²SCAN single point with electric field gradients on a coarser k-mesh as a check (10 atoms, 882 k-points, spin-polarised): 3.2 min on 4 vCPUs (Intel Xeon).", "r²SCAN single point (10 atoms, 448 k-points, spin-polarised): 48 s on 16 vCPUs (AMD EPYC).", "Together these used 64 vCPU-minutes."]}}